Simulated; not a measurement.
{"formula": "FeCO3", "space_group": "R-3c", "property": "the electronic and static permittivities, Born charges and optical vibrations at Γ", "method": {"name": "the dielectric response, starting from the crystal as relaxed in RPBE", "program": "our DFT code", "run_in": "RPBE", "as_run": ["Our DFT code calculated the response to a field and the vibrations at Γ by perturbation theory in RPBE, for the relaxed crystal, in its magnetic order and averaged over that order's domains."], "by_quantity": ["birefringence: RPBE, of the electrons alone, at long wavelengths; in size", "refractive index: RPBE, of the electrons alone, at long wavelengths"], "in_general": "Perturbation theory gives the electronic permittivity and, except in most magnets, the Born charges. Where it can't take the ground state's functional, another stands in. Harmonic vibrations give the ions' part. Against measurements, r²SCAN's electronic permittivity was typically 5% off (HSE06's 2%), at worst 31% high or 66% low, and the top frequency 3%. Across 120 crystals, r²SCAN's static permittivity was typically 4% off below 20, and 21% above. Our DFT code gives the electrons' response and force constants. A repeat uses VASP. Our own scripts take slopes where runs give only forces or Berry phases, impose symmetry and sum rules, find the modes, and apply Gonze and Lee's formulas.", "caveats": ["In our tests r²SCAN's ε∞ was 7% above measurement in GaAs, but 29% in Cu₂O, whose band edge has d states."]}, "notes": ["Our DFT code calculated the response to a field and the vibrations at Γ by perturbation theory in RPBE, for the relaxed crystal, in its magnetic order and averaged over that order's domains."], "caution": "Some of these results are doubtful; see the notes after them.", "values": {"electronic_permittivity": 4.51, "static_permittivity": 11.7, "refractive_index": 2.123, "birefringence": 0.381, "lowest_optical_vibration_at_Γ_in_cm⁻¹": 160, "highest_vibration_at_Γ_without_the_longitudinal_shift_in_cm⁻¹": 1320, "highest_vibration_at_Γ_with_the_longitudinal_shift_in_cm⁻¹": 1447}, "structure": {"cell": {"a": 4.779, "c": 15.931}, "sites": [["Fe", "6b", 0, 0, 0], ["C", "6a", 0, 0, 0.25], ["O", "18e", 0.2724, 0, 0.25]], "relaxed_in": "RPBE", "starting_structure": "a measured one from the Crystallography Open Database"}, "notes_on_the_results": {"notes": ["Electronic permittivity ε∞, with the ions held: 5.03 in the plane of a and b and 3.46 along c, with a mean of 4.51. Well below the gap and above the vibrations, the mean gives a refractive index of 2.123, and the birefringence is 0.381, with the lower index for a field along c. In RPBE, whose gaps are usually too narrow, the least direct gap is only 0.51 eV, so the index and the figures that follow from it may be too large. In our tests r²SCAN's ε∞ was 7% above measurement in GaAs, but 29% in Cu₂O, whose band edge has d states.", "Born charges in e, as means over directions: Fe +2.62, C +2.47 (principal values +0.19, +3.60 and +3.60), O −1.70 (principal values −2.88, −1.51 and −0.70).", "Static permittivity, with the ions free and the cell held: 12.8 in the plane of a and b and 9.46 along c, with a mean of 11.7. Of the 7.18 that the ions add to the mean, 2.37 comes from the vibration at 184 cm⁻¹ (kinetic energy 67% O and 30% Fe), 2.13 from that at 243 cm⁻¹ (73% O and 22% Fe) and 1.67 from that at 165 cm⁻¹ (49% O and 44% Fe). The polar vibrations' mean frequency, weighted by what each adds and taken over inverse squares, is 204 cm⁻¹.", "Optical vibrations at Γ, without the longitudinal shift, run from 160 to 1320 cm⁻¹, and number 27. The lowest one's kinetic energy is 99% Fe, and the highest one's 74% C and 25% O. With the field that a long polar wave brings, the highest frequency in any direction is 1447 cm⁻¹."], "on_the_method": {"caveats": ["In RPBE, whose gaps are usually too narrow, the least direct gap is only 0.51 eV, so the index and the figures that follow from it may be too large."]}}, "run_times": {"this_calculation": ["Our DFT code, RPBE DFPT Γ-point phonons, permittivity and Born charges with their ground state (10 atoms, 384 k-points, 384-point k-mesh for the field's response in a reduced basis, 720-point k-mesh for the sum of the electric susceptibility, spin-polarised): 6.1 min on 16 vCPUs (AMD EPYC)."]}}